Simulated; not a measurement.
{"formula": "GdIrSi3", "space_group": "I4mm", "property": "Mössbauer parameters", "of": {"nucleus": "155Gd"}, "method": {"name": "r²SCAN", "program": "dft", "known_error": "In our tests its isomer shifts missed 17 measured ones by 0.02 mm/s on average, of a range of 0.7."}, "notes": ["The parameters are for atoms at rest. Velocities are for the γ ray of 86.5 keV. The coupling is eQVzz, for the ground level's tabulated quadrupole moment Q of +1270 mb (Stone, IAEA, INDC(NDS)-0833, 2021).", "The isomer shift is against a source in SmPd₃, from the density at the nucleus by a straight line that is fitted to the measured shifts of 17 sites. Thirteen of those sites are in closely related silicides, and none is in an oxide. In our tests on three metals, Vzz was 0.4 to 1.6 times the measured one.", "Spin–orbit coupling is left out, which can move the gradients at and beside Gd and Ir. In our tests it moved some heavy elements' by next to nothing, and Bi's in Bi₂Se₃ by over half.", "The gradients are those of the magnetic state, whose order, uneven filling of the orbitals or slight distortion can give a site a gradient or an asymmetry that the structure's symmetry forbids.", "The remaining notes are on the crystal's structure and ground state.", "r²SCAN can choose the wrong magnetic order in a metal."], "values": {"sites": {"Gd": {"isomer_shift_mm_per_s": 0.65, "quadrupole_coupling_mm_per_s": 1.82, "Vzz_1e21_V_per_m2": 4.14, "asymmetry": 0, "Vzz_axis": "along c (towards a neighbouring Ir)"}}}, "structure": {"cell": {"a": 4.189, "c": 9.799}, "sites": [["Gd", "2a", 0, 0, 0], ["Ir", "2a", 0, 0, 0.344], ["Si", "2a", 0, 0, 0.5821], ["Si", "4b", 0, 0.5, 0.2328]], "relaxed_in": "r²SCAN", "starting_structure": "a calculated one from the Materials Project"}, "ground_state": {"method": "r²SCAN", "program": "dft", "energy_above_hull_meV_per_atom": 0, "magnetic_order": "antiferromagnetic"}, "notes_on_the_results": {"notes": ["No hyperfine field is given, since in our tests at Eu and Gd its contact part was 3 to 8 times the whole measured field."]}, "run_times": {"this_property": ["r²SCAN single point with electric field gradients, 2 runs (10 atoms, spin-polarised): 25 s (1,152 k-points) and 39 s (2,352 k-points) on 16 vCPUs (AMD EPYC)."]}}